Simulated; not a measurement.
{"formula": "KAgBr4", "space_group": "C2/c", "property": "refractive index and optical absorption", "method": {"name": "r²SCAN+rVV10 by independent particles, moved to HSE06's gap, without excitons, local fields, phonons or spin–orbit coupling", "program": "dft", "known_error": "In our tests on 54 crystals with direct gaps over 1.2 eV, it missed the refractive index measured below the gap by 3% on average, while Abbe numbers were about a quarter too high, and absorption near the edge was often only half the measured."}, "notes": ["The onsets share the error of HSE06's gap. In our tests on 80 compounds of Cu or Ag, HSE06 missed the measured gap by 0.35 eV on average, and was usually too narrow.", "Coordinates of k are in the reciprocal axes of the conventional cell."], "caution": "The crystal's structure or ground state is in some doubt; see the notes after the results.", "values": {"refractive_index_at_long_wavelengths": 2.73, "electronic_permittivity": 7.43, "refractive_index_at_589_nm": 2.38, "refractive_index_at_589_nm_by_polarisation": {"along b": 1.94, "along c": 1.58, "perpendicular to the bc plane": 3.34}, "birefringence_at_long_wavelengths": 0.399, "birefringence_at_589_nm": 1.762, "abbe_number": null, "onset_of_direct_absorption_at_1_per_μm_eV": 1.41, "onset_above_band_gap_eV": 0.02, "onset_of_direct_absorption_at_10_per_μm_eV": 1.5, "direct_absorption_at_589_nm_per_μm": 41, "efficiency_of_an_ideal_solar_cell_0.5_μm_thick_by_direct_absorption_percent": 32.5}, "structure": {"cell": {"a": 13.133, "b": 5.808, "c": 9.894, "beta": 102.32}, "sites": [["K", "4e", 0, 0.2604, 0.25], ["Ag", "4c", 0.25, 0.25, 0], ["Br", "8f", 0.059, 0.2437, 0.9322], ["Br", "8f", 0.2395, 0.4211, 0.6588]], "relaxed_in": "r²SCAN+rVV10", "starting_structure": "a calculated one, made by putting other elements into a structure from the Materials Project or the Crystallography Open Database and relaxing it with the learned potential PET-OMat"}, "ground_state": {"method": "r²SCAN+rVV10", "program": "dft", "energy_above_hull_meV_per_atom": 53, "magnetic_order": "none"}, "notes_on_the_results": {"notes": ["Every transition is moved up by 0.51 eV, which makes the least direct gap 1.40 eV, as in HSE06. That is also its band gap, to within 0.02 eV.", "The transition across r²SCAN+rVV10's least direct gap, at the zone-boundary point k = (1, 0, 0), is weak: its Kane energy 2|p|²/m is 0.30 eV, as a mean over polarisations. That is summed over the 2 transitions within about 0.03 eV of the lowest. The first transition at that point whose mean Kane energy is 1 eV or more lies 2.10 eV higher. But absorption is strong just above that gap, so the transition across the least direct gap doesn't describe the edge.", "The polarisations' onsets lie close together: their spread, from where one reaches 1 per μm to where all do, is 0.05 eV.", "Up to 8 eV, the mean ε₂, smoothed by 0.1 eV, has peaks of 16 at 1.7 eV and 4.0 at 3.8 eV.", "Light of 589 nm lies above the direct gap, so the index there is the real part of a complex one, which we haven't tested and which can change fast with the wavelength. The mean index doesn't rise from 656 nm to 486, where it is 2.43 and 1.57, so it has no Abbe number.", "Sunlight (AM1.5G) offers 33.3 mA/cm² above the band gap of 1.39 eV, of which a film 500 nm thick on a mirror, with no reflection at its front, absorbs 32.3. With only the radiative loss of a perfect absorber with that gap, a film's efficiency would be 32.5%.", "The remaining notes are on the crystal's structure and ground state.", "Another structure of this formula, one built by analogy with a form of KAuBr₄, in space group P2_1/c, lies 7 meV per atom below the crystal.", "At its size, the gap in r²SCAN+rVV10 is typically 20 to 40% too narrow, by our tests, and can be under half the real one."]}, "run_times": {"this_property": ["HSE06 single point with band energies (12 atoms, 50 k-points, bands at 10 k-points): 34 s on 16 vCPUs (Intel Xeon).", "r²SCAN+rVV10 single point with independent-particle optics (12 atoms, 100 k-points, 121 bands, k·p interpolation between the k-points): 20 s on 16 vCPUs (Intel Xeon).", "r²SCAN+rVV10 single point with independent-particle optics (12 atoms, 100 k-points, 1 k-point for the optics, 20 empty bands): 14 s on 16 vCPUs (Intel Xeon).", "Together these used 18 vCPU-minutes."]}}